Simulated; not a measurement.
{"material": "amorphous SiO₂/largely crystalline HfO₂ with an oxide layer of 75% La and 25% Sm", "family": "dipole layers between amorphous silica and largely crystalline hafnia", "design": {"dopant": "La", "codopant": "Sm", "share": 25}, "added_cations_1e14_per_cm2": {"La": 5.44, "Sm": 1.81}, "method": "Learned potentials made this structure. NEP89 quenched the two films, and PET-MAD relaxed them, and then, with every mass set to 25 u, melted the middle of the stack at 5000 K, held it at 3200 K for 4.5 ps, cooled it to 1400 K in 9 ps and then to 100 K, and relaxed it. r²SCAN in our DFT code at 500 eV (PAW, Γ point, dipole correction) then relaxed it for up to 12 steps, towards 0.12 eV/Å. Atoms tagged 0 stayed where the potentials put them, and those tagged 2 moved as one body. The undoped stacks' and crystalline oxides' values were calculated beforehand in our DFT code, with the same PAW files. A threshold shift is the vacuum step of a blank, which is the same stack with a layer of HfO₂, less this stack's. The learned potential is poor for open 4f shells, so it melted Y in place of Sm, and only the DFT relaxation tells the two apart. There Sm is trivalent, with its 4f electrons held in the core, so their levels are left out of the gap.", "check_against_measurements": "This method missed its check: for six elements, differences between mean shifts were 0.32 V off, where 0.25 was allowed and predicting no change gives 0.44. That supports a large change's direction, and not its size. The other quantities are unchecked. No measured shift was compared for Sm.", "limits": "There is no silicon channel, gate metal or fixed charge, and the layer was put at the interface by hand. The potentials have no explicit long-range electrostatics. PET-MAD's energies favour large dipoles more than r²SCAN's do, so it probably exaggerates differences between layers. The slab's free faces can set its gap. The melt's height is fixed by an assumed volume for each oxide, which the added thickness mostly repeats.", "note": "This is one small glass. Its step scatters from glass to glass by 0.6 to 1.2 V, depending on the layer, so only the mean of many is a prediction. A state's shares are as our DFT code divides it among the atoms, and another division would give other shares.", "caution": "Some of these results are doubtful; see the notes after them.", "zero_of_the_shifts": "The blank only adds HfO₂ to HfO₂, which should shift nothing, yet its vacuum step lies 0.26 ± 0.05 V from that of the stack with no layer, for an unknown cause. So the zero of these shifts is unsure by about that much, and those from the blank were mostly more negative than the measured ones.", "threshold_shift_of_all_cells_V": {"mean": -0.629, "standard_error": 0.072, "cells": 127, "mean_from_the_stack_with_no_layer": -0.373}, "r2SCAN": {"vacuum_step_hafnia_less_silica_eV": 0.141, "slab_gap_eV": 3.369, "highest_filled_state_shares": {"Si": 0.01, "O": 0.95, "Hf": 0.03, "Sm": 0.01, "La": 0.01}, "lowest_empty_state_shares": {"Si": 0.0, "O": 0.44, "Hf": 0.55, "Sm": 0.0, "La": 0.0}, "threshold_shift_V": -1.302, "largest_force_left_eV_per_angstrom": 0.113, "dopants": {"La": {"effective_coordination_number": 5.01, "oxygen_bond_angstrom": 2.408, "share_of_its_oxygens_on_Si": 0.38, "share_of_its_oxygens_on_Hf": 0.77}, "Sm": {"effective_coordination_number": 4.19, "oxygen_bond_angstrom": 2.252, "share_of_its_oxygens_on_Si": 0.78, "share_of_its_oxygens_on_Hf": 0.33}}, "Si_O_Si_bridges": 40, "oxygens_on_one_Si": 16, "O_O_bonds": 0}, "structure_from_the_learned_potentials": {"cell_angstrom": [10.5, 10.5, 30.0], "elements": "Si Si O O Si O Si O Si Si O O O O O O Si O O Si O O Si O O O O O Si O O O O Si O O Si Si O O Si O Si Si O O Si Si O O O O O O Si O O O O O O O Si O O Si O Si Si O O Si O O O O O O Hf O Hf O O O Hf O O O O O O O Hf O O Hf O O O Hf O Hf Hf Hf Hf O Hf O Hf Hf O Hf O O O O O Hf O O Hf Hf O O Hf Hf O O O O O O O O O Hf Hf O O O Hf O Hf Hf O O Sm La O La O La La O O O La O O La O O O Sm", "tags": "01010000111000011101111001001111111001100001110001010110001110011110111022211112211121111122122211112122122121122121211221212111121112221121111211111111111111111111", "positions_angstrom": [[4.026, 0.804, 6.282], [9.246, 3.64, 10.867], [7.85, 9.579, 5.436], [7.829, 6.989, 9.829], [6.425, 9.243, 6.194], [7.815, 1.216, 8.65], [9.622, 6.257, 6.111], [5.628, 2.714, 8.929], [7.404, 10.325, 11.405], [3.101, 2.512, 10.933], [0.367, 2.096, 13.855], [0.784, 2.546, 5.591], [5.471, 4.987, 5.642], [0.204, 5.222, 5.411], [9.85, 6.064, 7.73], [5.24, 7.706, 9.568], [7.02, 2.195, 9.643], [1.543, 9.888, 9.567], [6.724, 6.075, 7.703], [6.426, 6.571, 9.242], [10.235, 4.492, 9.883], [3.597, 3.937, 10.238], [0.742, 1.961, 12.333], [9.876, 7.841, 5.764], [8.093, 5.905, 5.602], [3.564, 9.43, 10.972], [2.8, 4.302, 5.53], [1.184, 4.244, 7.604], [8.2, 4.696, 13.746], [6.961, 1.345, 11.033], [1.211, 6.443, 9.438], [2.437, 1.799, 9.622], [8.438, 10.436, 15.422], [4.819, 4.095, 9.175], [5.688, 5.246, 9.876], [3.598, 0.368, 7.815], [8.024, 10.09, 8.559], [4.889, 8.49, 10.968], [6.1, 9.441, 11.331], [4.524, 2.376, 6.126], [1.084, 0.961, 5.894], [5.212, 10.276, 5.81], [9.383, 9.387, 6.006], [0.474, 8.382, 15.99], [10.014, 2.241, 11.271], [1.282, 8.399, 11.794], [1.238, 4.073, 5.992], [2.177, 0.593, 8.604], [4.113, 4.438, 7.783], [1.18, 9.809, 16.192], [6.049, 7.687, 5.795], [3.861, 7.898, 14.999], [2.629, 0.649, 5.413], [8.376, 9.712, 10.132], [7.298, 9.964, 14.353], [6.734, 9.429, 7.796], [9.28, 9.691, 7.611], [1.032, 0.646, 7.482], [7.962, 3.449, 9.888], [1.891, 3.088, 11.89], [4.676, 7.422, 12.151], [10.432, 10.447, 5.313], [4.257, 4.004, 6.225], [1.479, 0.514, 11.97], [9.62, 7.188, 12.102], [1.986, 9.718, 11.144], [0.914, 3.648, 16.988], [0.467, 5.274, 8.624], [0.407, 7.501, 12.978], [7.367, 3.518, 14.551], [1.374, 6.231, 13.286], [6.55, 6.152, 6.109], [5.553, 9.78, 23.875], [8.019, 8.36, 22.533], [3.003, 9.903, 23.989], [7.53, 7.713, 18.444], [5.298, 3.346, 16.362], [1.658, 10.219, 20.347], [7.236, 3.64, 16.844], [0.026, 9.931, 24.032], [9.855, 1.357, 23.679], [8.007, 5.455, 16.698], [0.24, 8.152, 21.934], [1.937, 5.909, 20.144], [9.622, 4.694, 23.546], [3.697, 8.624, 17.642], [4.637, 0.319, 19.735], [7.703, 2.54, 20.932], [2.71, 1.485, 17.762], [0.066, 1.154, 21.871], [3.114, 6.561, 23.916], [8.043, 4.509, 22.362], [2.845, 1.161, 19.698], [0.618, 3.02, 23.825], [8.488, 6.386, 24.006], [6.774, 9.965, 22.306], [1.718, 2.838, 20.304], [1.444, 7.114, 16.446], [4.559, 6.387, 18.791], [5.408, 6.753, 14.046], [5.582, 1.304, 22.07], [8.367, 4.47, 20.14], [4.258, 8.243, 23.427], [1.948, 3.016, 22.3], [7.806, 0.321, 17.324], [2.771, 8.27, 22.013], [1.659, 9.966, 22.382], [9.767, 2.961, 19.511], [4.31, 1.057, 23.68], [3.353, 3.218, 16.701], [9.853, 5.504, 19.082], [9.68, 8.036, 23.584], [0.428, 6.446, 23.888], [5.513, 8.346, 21.724], [2.848, 4.808, 22.072], [6.932, 4.032, 18.908], [5.835, 1.747, 24.687], [3.845, 5.049, 20.03], [7.371, 0.018, 20.393], [8.705, 2.966, 24.388], [6.984, 6.335, 22.489], [3.663, 6.823, 16.752], [8.094, 0.876, 22.958], [8.636, 2.203, 16.784], [4.377, 4.944, 23.581], [0.926, 4.244, 18.996], [5.329, 5.197, 21.767], [6.322, 9.494, 17.072], [4.339, 2.986, 20.121], [3.534, 3.021, 23.75], [9.341, 0.107, 18.655], [7.938, 6.407, 20.686], [3.294, 1.932, 15.141], [5.606, 6.773, 23.863], [2.788, 1.152, 22.158], [1.741, 6.47, 22.318], [5.974, 1.89, 19.95], [6.938, 8.38, 14.603], [6.066, 4.299, 24.367], [0.26, 4.722, 21.93], [9.169, 1.225, 20.309], [2.921, 4.332, 18.405], [7.517, 7.343, 16.507], [6.895, 2.814, 23.448], [9.551, 8.099, 16.776], [8.042, 10.191, 12.854], [0.907, 5.249, 15.36], [5.421, 8.568, 19.222], [7.138, 5.91, 13.619], [4.014, 10.12, 15.984], [9.547, 5.073, 14.498], [9.511, 7.761, 19.405], [3.002, 5.761, 11.776], [4.27, 1.905, 11.774], [8.66, 4.262, 12.21], [3.061, 5.024, 15.819], [5.202, 2.666, 13.851], [5.627, 6.518, 16.129], [6.489, 1.599, 18.055], [0.257, 1.46, 16.017], [4.426, 5.093, 13.355], [0.143, 8.248, 14.37], [5.948, 0.383, 14.44], [9.813, 7.625, 10.1]]}, "structure_after_r2SCAN": {"cell_angstrom": [10.5, 10.5, 30.0], "elements": "Si Si O O Si O Si O Si Si O O O O O O Si O O Si O O Si O O O O O Si O O O O Si O O Si Si O O Si O Si Si O O Si Si O O O O O O Si O O O O O O O Si O O Si O Si Si O O Si O O O O O O Hf O Hf O O O Hf O O O O O O O Hf O O Hf O O O Hf O Hf Hf Hf Hf O Hf O Hf Hf O Hf O O O O O Hf O O Hf Hf O O Hf Hf O O O O O O O O O Hf Hf O O O Hf O Hf Hf O O Sm La O La O La La O O O La O O La O O O Sm", "tags": "01010000111000011101111001001111111001100001110001010110001110011110111022211112211121111122122211112122122121122121211221212111121112221121111211111111111111111111", "positions_angstrom": [[4.026, 0.804, 6.282], [9.258, 3.617, 10.776], [7.85, 9.579, 5.436], [7.799, 7.066, 9.807], [6.425, 9.243, 6.194], [7.815, 1.216, 8.65], [9.622, 6.257, 6.111], [5.628, 2.714, 8.929], [7.452, 10.401, 11.358], [3.092, 2.514, 10.896], [0.301, 2.1, 13.77], [0.784, 2.546, 5.591], [5.471, 4.987, 5.642], [0.204, 5.222, 5.411], [9.85, 6.064, 7.73], [5.214, 7.73, 9.506], [7.046, 2.234, 9.612], [1.541, 9.876, 9.544], [6.724, 6.075, 7.703], [6.415, 6.598, 9.23], [10.27, 4.537, 9.896], [3.594, 3.938, 10.215], [0.728, 1.955, 12.266], [9.876, 7.841, 5.764], [8.093, 5.905, 5.602], [3.602, 9.513, 10.892], [2.8, 4.302, 5.53], [1.184, 4.244, 7.604], [8.237, 4.729, 13.602], [7.046, 1.45, 11.045], [1.291, 6.435, 9.362], [2.398, 1.825, 9.587], [8.567, 10.405, 15.314], [4.824, 4.097, 9.172], [5.678, 5.266, 9.865], [3.598, 0.368, 7.815], [8.024, 10.09, 8.559], [4.926, 8.577, 10.887], [6.125, 9.566, 11.172], [4.524, 2.376, 6.126], [1.084, 0.961, 5.894], [5.212, 10.276, 5.81], [9.383, 9.387, 6.006], [0.639, 8.394, 15.908], [10.037, 2.221, 11.155], [1.404, 8.36, 11.746], [1.238, 4.073, 5.992], [2.177, 0.593, 8.604], [4.113, 4.438, 7.783], [1.336, 9.819, 16.097], [6.049, 7.687, 5.795], [3.969, 7.919, 14.895], [2.629, 0.649, 5.413], [8.428, 9.77, 10.115], [7.408, 9.957, 14.259], [6.734, 9.429, 7.796], [9.28, 9.691, 7.611], [1.032, 0.646, 7.482], [8.02, 3.485, 9.721], [1.892, 3.068, 11.857], [4.746, 7.529, 12.085], [10.432, 10.447, 5.313], [4.257, 4.004, 6.225], [1.467, 0.494, 11.94], [9.69, 7.228, 12.056], [2.021, 9.723, 11.115], [1.078, 3.549, 16.904], [0.467, 5.274, 8.624], [0.503, 7.462, 12.914], [7.444, 3.559, 14.445], [1.45, 6.18, 13.191], [6.55, 6.152, 6.109], [5.795, 9.669, 23.672], [8.26, 8.25, 22.33], [3.245, 9.792, 23.786], [7.711, 7.716, 18.275], [5.388, 3.314, 16.188], [1.868, 10.098, 20.154], [7.328, 3.619, 16.666], [0.268, 9.82, 23.828], [10.096, 1.246, 23.476], [8.158, 5.428, 16.552], [0.464, 8.026, 21.717], [2.162, 5.828, 19.978], [9.863, 4.583, 23.343], [3.83, 8.614, 17.542], [4.831, 0.225, 19.571], [7.882, 2.456, 20.734], [2.949, 1.386, 17.565], [0.282, 1.058, 21.666], [3.356, 6.45, 23.713], [8.284, 4.398, 22.159], [3.038, 1.048, 19.503], [0.86, 2.909, 23.622], [8.729, 6.275, 23.803], [7.016, 9.854, 22.102], [1.898, 2.689, 20.125], [1.605, 7.162, 16.425], [4.718, 6.311, 18.59], [5.49, 6.784, 13.923], [5.824, 1.194, 21.867], [8.536, 4.39, 19.93], [4.5, 8.132, 23.224], [2.189, 2.905, 22.096], [7.92, 0.292, 17.206], [3.012, 8.159, 21.81], [1.901, 9.856, 22.179], [9.955, 2.895, 19.363], [4.551, 0.946, 23.476], [3.447, 3.198, 16.522], [10.049, 5.431, 18.882], [9.922, 7.925, 23.38], [0.669, 6.335, 23.684], [5.741, 8.242, 21.526], [3.09, 4.697, 21.869], [7.065, 4.006, 18.739], [6.077, 1.636, 24.484], [4.077, 4.953, 19.849], [7.569, -0.085, 20.18], [8.947, 2.855, 24.184], [7.226, 6.224, 22.286], [3.801, 6.818, 16.642], [8.335, 0.765, 22.755], [8.727, 2.191, 16.632], [4.619, 4.833, 23.378], [1.124, 4.167, 18.915], [5.576, 5.07, 21.562], [6.459, 9.461, 16.908], [4.508, 2.876, 20.01], [3.776, 2.91, 23.547], [9.537, 0.109, 18.452], [8.143, 6.322, 20.48], [3.356, 1.966, 14.931], [5.848, 6.662, 23.66], [3.03, 1.041, 21.955], [1.983, 6.36, 22.115], [6.134, 1.802, 19.795], [7.07, 8.37, 14.463], [6.308, 4.188, 24.164], [0.5, 4.606, 21.717], [9.363, 1.16, 20.14], [3.109, 4.188, 18.3], [7.661, 7.32, 16.351], [7.137, 2.703, 23.245], [9.708, 8.068, 16.641], [8.139, 10.184, 12.764], [0.893, 5.266, 15.379], [5.592, 8.495, 19.071], [7.19, 5.937, 13.445], [4.112, 10.129, 15.885], [9.604, 5.17, 14.256], [9.718, 7.688, 19.239], [3.071, 5.83, 11.677], [4.286, 1.877, 11.671], [8.597, 4.205, 12.082], [3.147, 5.039, 15.737], [5.276, 2.658, 13.721], [5.763, 6.517, 15.979], [6.602, 1.581, 17.884], [0.352, 1.431, 15.942], [4.502, 5.131, 13.22], [0.325, 8.236, 14.296], [6.072, 0.389, 14.324], [9.875, 7.7, 10.014]]}, "notes_on_the_results": {"known_limit": "Where our DFT code holds a lanthanide's 4f shell in the core, it uses pslibrary's PAW files with an added f projector. That projector was set by agreement with VASP, so a repeat in VASP isn't wholly independent. "}, "run_times": ["melt and quench of 2 cells with the learned potential PET-MAD, 64 runs (164 atoms): 2,258 to 6,462 s each on 4 vCPUs (AMD EPYC, Intel Xeon).", "r²SCAN relaxation in our DFT code, 128 runs (164 atoms): 135 to 974 s each on 16 vCPUs (AMD EPYC, Intel Xeon).", "HSE06 single point in our DFT code, 4 runs (164 atoms): 419 to 680 s each on 16 vCPUs (AMD EPYC, Intel Xeon)."]}